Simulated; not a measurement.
{"formula": "CaGeSeO6", "space_group": "P312", "property": "infrared spectrum", "method": {"name": "r²SCAN, from the harmonic vibrations at Γ and the Born charges", "program": "dft", "known_error": "In our tests of r²SCAN on 200 measured infrared and Raman lines of 41 crystals, half of the frequencies were within 1.6% and nine in ten within 7%, soft ones worst, but no intensity was compared with a measurement."}, "notes": ["By symmetry, the optical modes are 3A1, seen in Raman spectra alone; 5A2, seen in infrared spectra alone; and 8E, seen in both Raman and infrared spectra.", "Only a few kinds of bond are examined in naming a mode's motion, so it may also stretch others.", "The lines are at their harmonic, transverse frequencies. Stability away from Γ wasn't calculated. Intensities are areas, averaged over directions and for a mole of the formula as it's written. A relative one has the largest as 100, and is null where symmetry forbids the line. Brackets give the direction of the field that is absorbed. Only the main shares of the kinetic energy are given.", "The remaining notes are on the crystal's structure and ground state.", "The gap in r²SCAN is typically 20 to 30% too narrow, by our tests."], "values": {"infrared_active_lines": 13, "strongest_line_cm-1": 526, "its_intensity_km_per_mol": 2765, "total_intensity_km_per_mol": 5805, "highest_polar_longitudinal_frequency_cm-1": 769, "lines": [{"frequency_cm-1": 193, "symmetry": "E (⊥ c)", "relative_intensity": 12, "raman_active": true, "kinetic_energy": "Ca 84%"}, {"frequency_cm-1": 193, "symmetry": "A2 (∥ c)", "relative_intensity": 1, "raman_active": false, "kinetic_energy": "Ge 44%, Se 35%, O 16%"}, {"frequency_cm-1": 216, "symmetry": "A2 (∥ c)", "relative_intensity": 8, "raman_active": false, "kinetic_energy": "Ca 58%, O 25%"}, {"frequency_cm-1": 267, "symmetry": "E (⊥ c)", "relative_intensity": 2, "raman_active": true, "kinetic_energy": "O 96%"}, {"frequency_cm-1": 344, "symmetry": "E (⊥ c)", "relative_intensity": 47, "raman_active": true, "kinetic_energy": "O 64%, Ge 36%"}, {"frequency_cm-1": 348, "symmetry": "A2 (∥ c)", "relative_intensity": 4, "raman_active": false, "kinetic_energy": "O 68%, Ca 22%"}, {"frequency_cm-1": 380, "symmetry": "A1", "relative_intensity": null, "raman_active": true, "kinetic_energy": "O 100%"}, {"frequency_cm-1": 408, "symmetry": "E (⊥ c)", "relative_intensity": 2, "raman_active": true, "kinetic_energy": "Se 46%, O 28%, Ge 26%"}, {"frequency_cm-1": 509, "symmetry": "E (⊥ c)", "relative_intensity": 0, "raman_active": true, "kinetic_energy": "O 94%"}, {"frequency_cm-1": 526, "symmetry": "E (⊥ c)", "relative_intensity": 100, "raman_active": true, "kinetic_energy": "O 79%, Se 18%", "motion": "stretches Se–O"}, {"frequency_cm-1": 594, "symmetry": "E (⊥ c)", "relative_intensity": 0, "raman_active": true, "kinetic_energy": "O 100%"}, {"frequency_cm-1": 621, "symmetry": "A2 (∥ c)", "relative_intensity": 0, "raman_active": false, "kinetic_energy": "O 97%", "motion": "stretches Ge–O and Se–O"}, {"frequency_cm-1": 649, "symmetry": "A2 (∥ c)", "relative_intensity": 34, "raman_active": false, "kinetic_energy": "O 60%, Se 25%", "motion": "stretches Se–O and Ge–O"}, {"frequency_cm-1": 686, "symmetry": "A1", "relative_intensity": null, "raman_active": true, "kinetic_energy": "O 100%"}, {"frequency_cm-1": 730, "symmetry": "A1", "relative_intensity": null, "raman_active": true, "kinetic_energy": "O 100%"}, {"frequency_cm-1": 740, "symmetry": "E (⊥ c)", "relative_intensity": 0, "raman_active": true, "kinetic_energy": "O 98%"}]}, "structure": {"cell": {"a": 4.871, "c": 5.08}, "sites": [["Ca", "1a", 0, 0, 0], ["Ge", "1d", "1/3", "2/3", 0.5], ["Se", "1f", "2/3", "1/3", 0.5], ["O", "6l", 0.3824, 0.0131, 0.7028]], "relaxed_in": "r²SCAN", "starting_structure": "a calculated one from the Open Quantum Materials Database"}, "ground_state": {"method": "r²SCAN", "program": "dft", "energy_above_hull_meV_per_atom": 84, "magnetic_order": "none"}, "notes_on_the_results": {"notes": ["The Born charges, as means over directions and each element's atoms, are 2.66 for Ca, 3.68 for Ge, 4.54 for Se and −1.81 for O. A line's dipole needn't follow from the mean Born charges, since their principal values run from 2.23 to 4.41 for Ge, from 3.34 to 5.13 for Se and from −2.41 to −1.14 for O."]}, "run_times": {"this_property": ["r²SCAN DFPT Γ-point phonons, permittivity and Born charges with their ground state (9 atoms, 5×5×5 k-mesh, further k-points of its own for the field's response): 27 s on 16 vCPUs (Intel Xeon)."]}}